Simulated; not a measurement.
{"formula": "GaUBr6", "space_group": "C2/m", "property": "altermagnetism and spin splitting", "method": {"name": "r²SCAN+rVV10", "program": "dft", "known_error": "Its classing of a given order agreed with a second analysis for all 137 antiferromagnets in our tests, so it is as sure as the calculated order and structure."}, "notes": ["These values belong to the calculated collinear order, which may well not be the real one, and another order would have others.", "The values leave out spin–orbit coupling.", "The remaining notes are on the crystal's structure and ground state.", "A partly filled 5f shell has several states in r²SCAN, and a calculation can end in one that is up to 0.1 eV per atom above the lowest, with another gap and another ranking of the magnetic orders.", "The moments on uranium are the spins alone, without the orbital moment, which opposes the spin and is usually as large or larger. The real moments on uranium, and their order, may be quite different, or they may vanish.", "r²SCAN puts the filled 5f levels of uranium too high and the empty ones too low, so the real gap may be much wider than r²SCAN's, as it was by 1.5 to 2 eV in our tests of three dioxides.", "r²SCAN+rVV10 can choose the wrong magnetic order, or give one to a crystal that really has none."], "structure": {"cell": {"a": 7.138, "b": 11.371, "c": 6.979, "beta": 105.84}, "sites": [["Ga", "2a", 0, 0, 0], ["U", "2d", 0, 0.5, 0.5], ["Br", "4i", 0.2442, 0, 0.7196], ["Br", "8j", 0.2165, 0.3364, 0.7431]], "relaxed_in": "r²SCAN+rVV10", "starting_structure": "a calculated one from the Alexandria database"}, "values": {"is_altermagnet": false, "largest_spin_moment_within_a_sphere_μB": 1.29}, "ground_state": {"method": "r²SCAN+rVV10", "program": "dft", "energy_above_hull_meV_per_atom": 139, "magnetic_order": "antiferromagnetic"}, "notes_on_the_results": {"notes": ["In the calculated order, spins are opposed in half of the U–U pairs at 6.71 Å and in none at 6.98 Å. The real crystal's pattern can be another.", "It isn't an altermagnet, since a translation takes one spin's atoms to the other's, which makes the two spins' bands the same at every k-point. None of the orders that were searched is one."]}}